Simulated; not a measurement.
{"formula": "Ti2V4O9", "space_group": "P-3c1", "property": "refractive index and optical absorption", "method": {"name": "r²SCAN+U by independent particles, moved to HSE06's gap, without excitons, local fields, phonons or spin–orbit coupling", "program": "dft", "known_error": "We have no test on magnets, and in our tests on 54 other crystals with direct gaps over 1.2 eV, it missed the refractive index measured below the gap by 3% on average."}, "notes": ["In a magnet one shift for all transitions is crude, and those within an ion's own shell, which colour many such crystals, are missing.", "HSE06 can hold up moments and open a false gap in a compound that is really a metal, as many with one d electron or a mixed valence are.", "The onsets share the error of HSE06's gap. In our tests on seven magnetic oxides of Ti or V, HSE06's gap was 0.9 to 2.2 eV wider than the measured one.", "The remaining notes are on the crystal's structure and ground state.", "In our tests on oxides, the gap in r²SCAN with a U missed measured ones by 0.5 eV on average, and was about as often too wide as too narrow.", "r²SCAN+U can choose the wrong magnetic order, or give one to a crystal that really has none."], "values": {"refractive_index_at_long_wavelengths": 2.82, "electronic_permittivity": 8.0, "refractive_index_at_589_nm": 2.78, "refractive_index_at_589_nm_by_polarisation": {"across c": 3.38, "along c": 1.59}, "birefringence_at_long_wavelengths": 0.529, "birefringence_at_589_nm": 1.797, "abbe_number": null, "onset_of_direct_absorption_at_1_per_μm_eV": 1.64, "onset_above_band_gap_eV": 0.01, "onset_of_direct_absorption_at_10_per_μm_eV": 1.78, "direct_absorption_at_589_nm_per_μm": 37, "efficiency_of_an_ideal_solar_cell_0.5_μm_thick_by_direct_absorption_percent": 29.9}, "structure": {"cell": {"a": 5.069, "c": 13.889}, "sites": [["Ti", "4c", 0, 0, 0.1473], ["V", "4d", "1/3", "2/3", 0.01], ["V", "4d", "1/3", "2/3", 0.3179], ["O", "6f", 0.2983, 0, 0.25], ["O", "12g", 0.0223, 0.3453, 0.9142]], "relaxed_in": "r²SCAN+U (U = 1.4 eV on Ti and 1 eV on V)", "starting_structure": "a calculated one from the Alexandria database"}, "ground_state": {"method": "r²SCAN+U", "program": "dft", "energy_above_hull_meV_per_atom": 0, "magnetic_order": "antiferromagnetic"}, "notes_on_the_results": {"notes": ["Every transition is moved up by 0.65 eV, which makes the least direct gap 1.64 eV, as in HSE06. That is also its band gap, to within 0.02 eV.", "The transition across r²SCAN+U's least direct gap, at Γ, is weak: its Kane energy 2|p|²/m is 0.37 eV, as a mean over polarisations (0.00 across c and 1.1 along c). No transition at that point up to 3.0 eV higher has a mean Kane energy of 1 eV.", "Some polarisation reaches 1 per μm at 1.64 eV, and at 1.72 eV all of them do, a spread of 0.09 eV. By axis, it is first reached at 1.72 eV across c and 1.64 eV along c.", "Up to 9 eV, the mean ε₂, smoothed, has peaks of 13 at 2.0 eV, 8.3 at 2.5 eV, 5.1 at 5.6 eV and 7.1 at 7.9 eV.", "Light of 589 nm lies above the direct gap, so the index there is the real part of a complex one, which we haven't tested and which can change fast with the wavelength. The mean index doesn't rise from 656 nm to 486, where it is 4.43 and 2.36, so it has no Abbe number.", "The mean indices, the absorption, its onsets and the efficiency are from n and k averaged over the three principal polarisations, whose permittivities are the eigenvalues of the complex tensor. The electronic permittivity is the mean of those eigenvalues in the static limit, and so needn't be the mean index squared. At 589 nm the three polarisations have indices of 1.59, 3.38 and 3.38, and coefficients 4πk/λ of 98, 6.5 and 6.5 per μm. Where the polarisations differ much, a real film or powder can be far from their mean, depending on its grains' size and orientation. For the first polarisation, ε₁ is negative, and a flat face would reflect 77% of the light, so the coefficient says how fast light dies away inside the crystal, and not how much of a beam is absorbed. Strong transitions at lower photon energies push at least one polarisation's ε₁ near or below zero there. Local fields and those transitions' lifetimes would move and weaken that resonance, so the values at this wavelength are only rough.", "Sunlight (AM1.5G) offers 24.6 mA/cm² above the band gap of 1.63 eV, of which a film 500 nm thick on a mirror, with no reflection at its front, absorbs 24.4. With only the radiative loss of a perfect absorber with that gap, a film's efficiency would be 29.9%."]}, "run_times": {"this_property": ["HSE06 single point with band energies (30 atoms, 36 k-points, bands at 3 k-points, spin-polarised): 3.3 min on 16 vCPUs (Intel Xeon).", "r²SCAN+U single point with independent-particle optics, 2 runs (30 atoms, 144 k-points, spin-polarised): 3.2 min (1 k-point for the optics, 97 empty bands) and 29 min (135 empty bands) on 4 vCPUs.", "Together these used 3.0 vCPU-hours."]}}